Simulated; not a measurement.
{"step": "Al(CH3)Cl* → AlCl* + CH3*", "face": "Rh(100)", "about": "Part of a network of reactions for the thermal atomic layer deposition of Rh on itself. The slab was cut from the crystal at rev-vdW-DF2's lattice (a = 3.811 Å), and is 7.6 Å thick, with its lowest 60% of atoms held. In rev-vdW-DF2 its surface energy is 14% above that of the lowest face that was tried, (111). In rev-vdW-DF2's tests of this slab with Cl, CO and an adatom, a finer k-mesh than the energies' moved an energy of adsorption by up to 0.01 eV (0.6%), a wider cell (where the site was the same) by 0.007 eV (0.4%), and more held layers by 0.02 eV (1.1%), where the percentages are of those energies' mean size.", "method": "Plane-wave PAW DFT in our DFT code. rev-vdW-DF2 made the structures and vibrations, from starts that learned potentials proposed, and r²SCAN+rVV10, optB88-vdW and RPBE are single points on those structures. optB88-vdW is close kin to rev-vdW-DF2, so their agreement shows little, and RPBE has no dispersion, so it binds large fragments too weakly. A star marks what is adsorbed. Each fragment is alone in its cell on a clean face, where a film that grows is crowded and rough. Energies are electronic, with no zero-point energy unless they say so. The slab is Rh80, with its lowest 48 atoms held, in a cell of 1.16 nm² by 25 Å, with a dipole correction. Its k-mesh is 2×2 shifted for structures and 3×3 for energies, which are extrapolated from a Gaussian smearing of 0.2 eV. Each energy had a search for lower electronic states. rev-vdW-DF2's also tested for a magnet, and the other methods have spin only where it found one. Wavenumbers are with the slab held still, so by the reduced mass the stretch of a bond to one of its atoms is too low, by up to about half where that atom is much the lighter. Reactants and products are each at their lowest found, and apart, from runs that aren't among those timed here. Atoms count as bonded within 1.22 times the sum of their covalent radii plus 0.1 Å, and hollows of different stacking aren't told apart.", "search": "The learned potential PET-MAD began 18 scans and 40 guesses with the bonds half made, and refined the lowest, which it also tried at 24 other places. Another learned potential climbed from 32 copies of the lowest tops. DFT tried 2 of the lowest paths, and a lower one may exist. Moves between sites and conformers are taken to be faster than the step. One calculator jumped between all these structures, which is the likely cause of any warning on its trajectory's energy.", "known_errors": ["Against 15 barriers of small molecules on Ru, Rh, Ir and NiAl, derived from measurements (three are those of functionals that match molecular beams, one of them RPBE), the mean absolute error was 0.41 eV (46% of the mean size) in rev-vdW-DF2, 0.50 (55%) in r²SCAN+rVV10, 0.35 (39%) in optB88-vdW and 0.16 (18%) in RPBE. On average rev-vdW-DF2 put the 7 from the gas 0.56 eV (77%) too low, the 5 splittings on the surface 0.29 eV (31%) too low and the 3 recombinations 0.28 eV (22%) too high. In rev-vdW-DF2, 29 differences between them of over 0.2 eV (0.87 on average) were 58% off, and 86% had the right sign. So rev-vdW-DF2 missed our pass mark (0.2 eV and 25%, with differences under 50% off and 85% right in sign). RPBE met it. Trends between faces are barely tested. No measured case had a halogen, a precursor or a large ligand, or was on Mo or a silicide.", "In all 26 whole reactions that were checked against tabulated enthalpies (of metal halides, carbonyls and RuO₄), all four methods put the way from the gaseous precursor to the film too far uphill, by a mean 1.6 to 1.9 eV a molecule (47% to 57% of the mean size). Their spread doesn't show this error, and how it's shared among the steps is unknown.", "A random 162 steps were searched again on PET-MAD alone, about three times as hard and from another seed. In rev-vdW-DF2 its top was over 0.1 eV lower (about 14% of a typical barrier) in 24, and that much higher in 11. Only 10 of the lower ones were converged saddles that lead to the products, and those were at most 0.5 eV lower.", "As a test of the program alone, VASP made r²SCAN+rVV10 single points on the same structures for 1099 steps of smaller fragments without spin. Its barriers differed from our DFT code's by a mean 0.004 eV (0.6% of their mean size), and by at most 0.03."], "outcome": "The top is a saddle that was converged on DFT's forces, with a negative curvature along its mode. DFT relaxations from its two sides gave the structures before and after it. Those could stop at 0.05 eV/Å, so either may be a shelf and no true minimum. The saddle's mode hardly changes the reacting Al–C distance, so it's mainly another motion, such as a turn, a slide or an approach to the slab.", "top_above_the_reactants_eV": {"rev-vdW-DF2": 0.23, "r²SCAN+rVV10": 0.18, "optB88-vdW": 0.26, "RPBE": 0.34, "range": "0.16 eV, 63% of their mean size (0.08 eV without RPBE)"}, "reaction_energy_eV": {"rev-vdW-DF2": -0.42, "r²SCAN+rVV10": -0.48, "optB88-vdW": -0.37, "RPBE": -0.41, "range": "0.11 eV, 26% of their mean size (0.11 eV without RPBE)", "signs": "agree"}, "rates": {"about": "By transition-state theory, at kT/h over the highest in free energy of the top and the two sides, with no tunnelling, diffusion or count of equivalent paths. Where two fragments meet, a constant is per site, and is to be multiplied by both coverages. The adsorbate's atoms vibrate harmonically on a rigid slab, with imaginary modes and those under 50 cm⁻¹ raised to that, which understates the entropy of what is loosely bound.", "°C": [200, 300, 400], "forward": {"rev-vdW-DF2_zero_point_change_to_the_top_eV": -0.01, "rev-vdW-DF2_prefactor_over_the_top_at_300_°C_per_s": "5.5e+11", "log10_rate_constant_per_s": {"rev-vdW-DF2": [9.4, 9.8, 10.1], "r²SCAN+rVV10": [9.9, 10.2, 10.4], "optB88-vdW": [9.1, 9.6, 9.9], "RPBE": [8.2, 8.8, 9.2], "range": [1.7, 1.4, 1.2], "range_without_RPBE": [0.8, 0.6, 0.5]}}, "backward": {"rev-vdW-DF2_zero_point_change_to_the_top_eV": 0.03, "rev-vdW-DF2_prefactor_over_the_top_at_300_°C_per_s": "1.2e+12", "log10_rate_constant_per_s": {"rev-vdW-DF2": [4.9, 6.2, 7.1], "r²SCAN+rVV10": [4.8, 6.0, 6.9], "optB88-vdW": [5.2, 6.4, 7.2], "RPBE": [3.8, 5.2, 6.3], "range": [1.4, 1.2, 0.9], "range_without_RPBE": [0.4, 0.4, 0.3]}}}, "in_rev-vdW-DF2": {"apart": {"Al(CH3)Cl*": "Al to 4 Rh; Cl to 2 Rh", "AlCl*": "Al to 4 Rh", "CH3*": "C to 2 Rh; H to 1 Rh"}, "along_the_path": {"before": {"eV_against_the_top_on_the_structures_mesh": -0.01, "parting_Al1–C2_Å": 2.3, "bonded": "Al to 4 Rh; C to 1 Rh; Cl to 1 Rh"}, "top": {"eV_against_the_top_on_the_structures_mesh": 0.0, "parting_Al1–C2_Å": 2.33, "bonded": "Al to 4 Rh; C to 1 Rh; Cl to 1 Rh"}, "after": {"eV_against_the_top_on_the_structures_mesh": -0.56, "parting_Al1–C2_Å": 3.15, "bonded": "Al to 4 Rh; C to 2 Rh; H to 1 Rh"}}, "at_the_top": {"bonds_to_the_slab_Å": {"Al1–Rh(s)": [2.43, 2.46, 2.53, 2.54], "C2–Rh(s)": [2.16], "Cl6–Rh(s)": [2.8]}, "own_bonds_Å": {"Al1–C2": 2.33, "C2–H3": 1.1, "C2–H4": 1.12, "C2–H5": 1.1, "Al1–Cl6": 2.19}, "bader_charge_e": 0.91, "bader_charges_e": {"Al1": 1.95, "C2": -0.34, "H3": 0.04, "H4": -0.06, "H5": 0.04, "Cl6": -0.72}, "work_function_eV": {"clean": 5.37, "with_it": 5.11}, "d_band_centre_of_the_bonded_atoms_when_clean_eV": -1.7, "largest_move_of_a_slab_atom_Å": 0.17, "wavenumbers_cm-1": "47i 58 98 136 164 218 226 257 413 445 641 678 1200 1341 1391 2779 2924 3016", "structure_Å": "Al1 0.00 0.00 1.60; C2 1.70 1.45 2.28; H3 1.32 2.42 2.63; H4 1.38 0.70 3.05; H5 2.80 1.40 2.34; Cl6 -1.55 0.93 2.85; Rh(s) -1.42 -1.37 0.01; Rh(s) -1.47 1.41 0.09; Rh(s) 1.31 -1.37 0.03; Rh(s) 1.36 1.40 0.15"}}, "run_times": ["a search for a fragment's poses with the learned potential PET-MAD (86 atoms): 824 s on 16 vCPUs (Intel Xeon).", "a search for a step's saddles with the learned potential PET-MAD (86 atoms): 1,164 s on 16 vCPUs (AMD EPYC).", "rev-vdW-DF2 search for a saddle and its ends in our DFT code, with the learned potential PET-MAD choosing the steps, 2 runs (86 atoms): 694 to 6,044 s each on 16 vCPUs (AMD EPYC, Intel Xeon).", "rev-vdW-DF2 relaxation of a slab in our DFT code (80 atoms): 67 s on 16 vCPUs (Intel Xeon).", "rev-vdW-DF2 single point on a slab in our DFT code, with a search for lower electronic states, 3 runs (80 to 86 atoms): 36 to 797 s each on 16 vCPUs (AMD EPYC, Intel Xeon).", "r²SCAN+rVV10 single point on a slab in our DFT code, with a search for lower electronic states, 2 runs (80 to 86 atoms): 157 to 372 s each on 16 vCPUs (AMD EPYC).", "optB88-vdW single point on a slab in our DFT code, with a search for lower electronic states, 2 runs (80 to 86 atoms): 129 to 152 s each on 16 vCPUs (Intel Xeon).", "RPBE single point on a slab in our DFT code, with a search for lower electronic states, 2 runs (80 to 86 atoms): 53 to 153 s each on 16 vCPUs (AMD EPYC, Intel Xeon).", "searches for saddles and their ends with a learned potential, and not DFT (86 atoms): 15 s on one shared H100.", "rev-vdW-DF2 force constants of an adsorbate by finite differences in our DFT code (86 atoms): 842 s on 16 vCPUs (AMD EPYC)."]}